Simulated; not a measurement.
{"formula": "Pd2PtAu2", "space_group": "R-3m", "property": "magnetic moments under pressure", "method": {"name": "r²SCAN, from cells of slightly less and more volume with the shape and atoms relaxed, at 0 K", "program": "dft", "known_error": "In our tests of r²SCAN on three strongly magnetic metals, the net moment's fall with pressure was within 12% of the measured one in two of them, but three times too small in YFe₂, and in 29 crystals whose d ln m/d ln V was 1 or more, another meta-GGA found no magnetic order in half, and typically differed by a factor of two in the rest."}, "notes": ["The values leave out spin–orbit coupling.", "The remaining notes are on the crystal's structure and ground state.", "The magnetic orders were compared without spin–orbit coupling, which is strong on Pt, and can change which is lowest."], "caution": "The crystal's structure or ground state is in some doubt; see the notes after the results.", "structure": {"cell": {"a": 2.823, "c": 34.812}, "sites": [["Pd", "6c", 0, 0, 0.3977], ["Pt", "3a", 0, 0, 0], ["Au", "6c", 0, 0, 0.2023]], "relaxed_in": "r²SCAN", "starting_structure": "a calculated one from the Alexandria database"}, "values": {"log_moment_slope_with_log_volume": 3.47, "hydrostatic_bulk_modulus_GPa": 182}, "ground_state": {"method": "r²SCAN", "program": "dft", "energy_above_hull_meV_per_atom": 55, "magnetic_order": "antiferromagnetic", "kind_of_order_is_decided_in_this_method": false}, "notes_on_the_results": {"notes": ["With 2% less and more volume (steps of 0.02 in ln V), and the shape and atoms relaxed, in the same magnetic order, the pressure changes by +3.85 and −3.42 GPa, which is a bulk modulus of 182 GPa. Each 1% of volume changes a by 0.32% and c by 0.36%.", "The integral of the spin density's size, which is 0.19 μB per atom, changes by −7.18% when squeezed and by +6.68% when stretched, so d ln m/d ln V is 3.47.", "The remaining notes are on the crystal's structure and ground state.", "The magnetic order is undecided, since the lowest states are too close to rank with confidence. DFT often gives a metal weak moments that the real one lacks, so this one's may not be real.", "Spin–orbit coupling takes the ground state's density of states at the Fermi level from 0.83 to 1.08 per eV per atom. So large a change may come from a sharp peak, and is then unreliable.", "Spin–orbit coupling takes the ground state's largest spin moment from 0.34 to 0.14 μB."]}, "run_times": {"this_property": ["r²SCAN relaxation in a fixed cell, 5 runs (10 atoms, 676 k-points, spin-polarised): from 14 s (1 step) to 25 s (4 steps) on 16 vCPUs, summing to 1.7 min."]}}